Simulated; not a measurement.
{"formula": "PrYb3S6", "space_group": "P2_1/m", "property": "magnetic moments under pressure", "method": {"name": "r²SCAN+rVV10, from cells of slightly less and more volume with the shape and atoms relaxed, at 0 K", "program": "our DFT code", "known_error": "In our tests of r²SCAN on three strongly magnetic metals, the net moment's fall with pressure was within 12% of the measured one in two of them, but three times too small in YFe₂, and in 29 crystals whose d ln m/d ln V was 1 or more, another meta-GGA found no magnetic order in half, and typically differed by a factor of two in the rest; none of those tests used our PAW files with 4f in the core."}, "notes": ["The values leave out spin–orbit coupling.", "The remaining notes are on the crystal's structure and ground state.", "Pr is calculated as trivalent, with its 4f electrons held in the core, so their moment and levels are left out. Its PAW file is pslibrary's, regenerated with an added f projector that was set by agreement with VASP.", "r²SCAN binds trivalent Yb too weakly, by about 0.6 eV for each Yb atom beyond its usual error, and divalent YbCl₂ by 0.4, in our tests against measurement. It also puts Yb's filled 4f levels too high, which narrows the gap of a compound of divalent Yb or closes it.", "r²SCAN+rVV10 can give a metal moments that are too large, or that the real one lacks, and can choose the wrong order."], "caution": "Some of these results are doubtful; see the notes after them.", "values": {"log_moment_slope_with_log_volume": null, "hydrostatic_bulk_modulus_GPa": null}, "structure": {"cell": {"a": 11.224, "b": 3.963, "c": 10.846, "beta": 108.56}, "sites": [["Pr", "2e", 0.1992, 0.25, 0.0534], ["Yb", "2e", 0.0009, 0.25, 0.6845], ["Yb", "2e", 0.334, 0.25, 0.4472], ["Yb", "2e", 0.5861, 0.25, 0.1618], ["S", "2e", 0.1081, 0.25, 0.4757], ["S", "2e", 0.2528, 0.25, 0.8016], ["S", "2e", 0.5531, 0.25, 0.3922], ["S", "2e", 0.5937, 0.25, 0.9175], ["S", "2e", 0.7693, 0.25, 0.7303], ["S", "2e", 0.9612, 0.25, 0.1177]], "relaxed_in": "r²SCAN+rVV10", "starting_structure": "a calculated one from the Materials Project"}, "ground_state": {"method": "r²SCAN+rVV10", "program": "our DFT code", "energy_above_hull_meV_per_atom": 52, "magnetic_order_without_the_4f_moments_of_Pr": "antiferromagnetic"}, "notes_on_the_results": {"notes": ["The moments end in another state, even with no strain, so the numbers that follow may be far off, and don't count as results. With 2% less and more volume (steps of 0.02 in ln V), and the shape and atoms relaxed, in the same magnetic order, the pressure changes by +1.53 and −1.40 GPa, which is a bulk modulus of 73.2 GPa. Each 1% of volume changes a by 0.26%, b by 0.34% and c by 0.38%, and the angles too. The integral of the spin density's size, which is 0.26 μB per atom, changes by −2.53% when squeezed and by −0.39% when stretched, but some spins turn over, so no slope is given.", "Its elastic constants didn't settle whether the structure is mechanically stable, and these results are for it with its symmetry kept.", "The remaining notes are on the crystal's structure and ground state.", "The crystal's relaxation moved far from the starting structure.", "With an open 4f shell on Yb, the crystal may really have a gap: in our tests r²SCAN left none in NaYbS₂, to which HSE06 gave 2.2 eV."]}, "run_times": {"this_property": ["Our DFT code, r²SCAN+rVV10 relaxation in a fixed cell, with its SCF unconverged, 11 runs (40 atoms, 120 k-points, spin-polarised): 27 to 60 min each on 16 vCPUs, summing to 7.0 h.", "Our DFT code, r²SCAN+rVV10 relaxation in a fixed cell, 11 runs (40 atoms, 120 k-points, spin-polarised): from 2.0 h (3 steps) to 5.2 h (5 steps) on 32 vCPUs, summing to 35 h.", "Together these used 1225 vCPU-hours."]}}